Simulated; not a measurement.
{"formula": "Ca2RhPdN", "space_group": "P4/mmm", "property": "Bader charges", "method": {"name": "r²SCAN, with Bader's analysis of the density", "program": "our DFT code", "known_error": "In our tests on over 100 crystals, our DFT code's and VASP's mean charges of an element differed by 0.01 e in the median, and by about 0.3 e at most, in perchlorates, where our DFT code's match a calculation with all the electrons."}, "notes": ["A Bader charge is not an oxidation state: in a salt it's usually smaller, and in an alloy it also counts how the atoms share the space.", "Our own script averages the atoms' charges, and gives any maximum of the density on a bond between two like atoms of a non-metal or metalloid to those atoms.", "Electrons between the atoms, as in an electride, count as an atom's unless the density has a maximum there."], "values": {"mean_charges_e": {"Ca": 1.4, "Rh": -0.21, "Pd": -1.23, "N": -1.36}, "mean_basin_volumes_Å3": {"Ca": 13.1, "Rh": 22.9, "Pd": 31.0, "N": 12.3}}, "structure": {"cell": {"a": 4.966, "c": 3.745}, "sites": [["Ca", "2e", 0, 0.5, 0.5], ["Rh", "1a", 0, 0, 0], ["Pd", "1c", 0.5, 0.5, 0], ["N", "1b", 0, 0, 0.5]], "relaxed_in": "r²SCAN", "starting_structure": "a calculated one from the Alexandria database"}, "ground_state": {"method": "r²SCAN", "program": "our DFT code", "energy_above_hull_meV_per_atom": 54, "magnetic_order": "none"}, "run_times": {"this_property": ["Our DFT code, r²SCAN single point with Bader charges (5 atoms, 882 k-points): 11 s on 4 vCPUs (AMD EPYC)."]}}